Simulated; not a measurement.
{"formula": "ScHfNi10", "space_group": "Pmmm", "property": "magnetic ground state among collinear orders", "method": {"name": "r²SCAN", "program": "dft", "known_error": "On metals of V to Ni other than oxides and halides in our tests, it told rightly whether a magnet has a net moment or is an antiferromagnet in 82 of 96, made strong magnets' net moments 14% too large on average, and gave moments to 13 of 22 that have no magnetic order. Its competing phases and elements may have used any of our builds. Put on one zero, their energies agreed within 0.13 meV per atom in nine of ten, but about one magnetic run in fifty ended in another state."}, "notes": ["The moments are spins alone, and a site's is that within a sphere whose radius is about 0.4 of its atom's shortest bond.", "A label such as Ni1 counts that element's sites, in the structure's order.", "The values with spin–orbit coupling rest on a further run, with no atom moved and the spins started along c. All the others leave it out.", "Moments that are too large can reverse the polarisation's sign, as they do in iron.", "In our tests r²SCAN made most magnetic metals' net moments too large, a few by over half. A weak moment can be several times too large, and even a large one may not be real."], "caution": "Some of these results are doubtful; see the notes after them.", "values": {"magnetic_order": "ferromagnetic", "kind_of_order_is_decided_in_this_method": true, "net_moment_μB_per_formula_unit": 3.49, "magnetisation_T": 0.27, "site_moments_μB": {"Sc": -0.09, "Hf": -0.08, "Ni1": 0.48, "Ni2": 0.48, "Ni3": 0.33, "Ni4": 0.35, "Ni5": 0.48}, "spin_polarisation_at_fermi_level_percent": -46, "with_spin_orbit": {"sizes_of_spin_moments_μB": {"Ni": {"from": 0.32, "to": 0.48}}, "net_spin_moment_μB_per_formula_unit": 3.39}, "without_it_on_the_same_k_points": {"sizes_of_spin_moments_μB": {"Ni": {"from": 0.32, "to": 0.48}}, "net_spin_moment_μB_per_formula_unit": 3.41}, "list_of_orders": [{"order": "parallel spins", "energy_meV_per_magnetic_atom": 0}, {"order": "no moments", "energy_meV_per_magnetic_atom": 23}]}, "structure": {"cell": {"a": 3.913, "b": 4.691, "c": 8.122}, "sites": [["Sc", "1a", 0, 0, 0], ["Hf", "1g", 0, 0.5, 0.5], ["Ni", "1d", 0.5, 0, 0.5], ["Ni", "1f", 0.5, 0.5, 0], ["Ni", "2q", 0, 0, 0.3342], ["Ni", "2r", 0, 0.5, 0.1677], ["Ni", "4v", 0.5, 0.2525, 0.2529]], "relaxed_in": "r²SCAN", "starting_structure": "a calculated one from the Alexandria database"}, "ground_state": {"method": "r²SCAN", "program": "dft", "energy_above_hull_meV_per_atom": 40}, "notes_on_the_results": {"notes": ["By their coarse meshes of k-points, the list's energies can be several meV off.", "The polarisation is averaged over about 0.1 eV, and is negative since it favours the minority spin.", "DFT often gives a metal weak moments that the real one lacks, so this one's may not be real.", "This is the lowest state found from ten collinear starts. The list's distances and energies, per Ni, are from rougher runs with fewer k-points, on the structure relaxed from parallel spins. With the two compared states relaxed and with the full k-points, the best other state lies 21 meV per Ni higher."]}}